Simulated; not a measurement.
{"formula": "Cd4P2I3", "space_group": "Pbca", "property": "relaxed structure and ground state", "method": {"name": "r²SCAN", "program": "VASP 6.6.1", "in_general": "The crystal is relaxed with density functional theory in VASP, a plane-wave PAW code, using r²SCAN, a meta-GGA functional, with spin. DFT starts from a learned potential's guess (PET-MAD or PET-OMat) where that lies near the starting structure, and from the starting structure too where the guess goes far. A few collinear magnetic orders are tried wherever a moment survives, and the relaxation keeps the starting symmetry unless such an order lowers it. All this is at 0 K, for perfectly ordered crystals, without zero-point energy, spin–orbit coupling, a Hubbard U or long-range dispersion forces. VASP gives the energies, forces and stresses, and our own optimiser moves the atoms and the cell, with the stress corrected for the finite cutoff.", "caveats": ["Spin–orbit coupling, which is left out, may narrow this gap. In our tests on 207 iodides, pooled over methods from PBE and r²SCAN to hybrids and G₀W₀, it took 0.2 eV off the gap in the median, and up to 0.5."]}, "structure": {"cell": {"a": 12.701, "b": 13.028, "c": 12.802}, "sites": [["Cd", "8c", 0.0421, 0.2145, 0.0701], ["Cd", "8c", 0.0863, 0.0599, 0.7908], ["Cd", "8c", 0.0942, 0.5172, 0.9309], ["Cd", "8c", 0.2033, 0.5903, 0.5745], ["P", "8c", 0.0524, 0.5469, 0.4518], ["P", "8c", 0.096, 0.1028, 0.5978], ["I", "8c", 0.0629, 0.7442, 0.676], ["I", "8c", 0.183, 0.0739, 0.2471], ["I", "8c", 0.2479, 0.6798, 0.9302]], "relaxed_in": "r²SCAN", "starting_structure": "a measured one from the Crystallography Open Database", "before_relaxation": {"space_group": "Pbca", "cell": {"a": 12.654, "b": 12.89, "c": 12.725}, "sites": [["Cd", "8c", 0.041, 0.2146, 0.0735], ["Cd", "8c", 0.0881, 0.0579, 0.7902], ["Cd", "8c", 0.0947, 0.5178, 0.9304], ["Cd", "8c", 0.2032, 0.5928, 0.5745], ["P", "8c", 0.0531, 0.5476, 0.452], ["P", "8c", 0.0964, 0.102, 0.5982], ["I", "8c", 0.0631, 0.7485, 0.676], ["I", "8c", 0.1828, 0.0748, 0.247], ["I", "8c", 0.2471, 0.6812, 0.9296]]}}, "values": {"volume_Å3_per_atom": 29.42, "density_g_per_cm3": 5.6, "formation_energy_eV_per_atom": -0.459, "cohesive_energy_eV_per_atom": 2.11, "band_gap_eV": 1.94, "least_direct_gap_eV": 1.94, "magnetic_order": "none"}, "measured": ["Measured at an unlisted temperature: a = 12.654 Å, b = 12.890 Å and c = 12.725 Å (Rebbah et al., Acta Crystallographica B, 1980; COD 1001135). The relaxed volume is 2.1% larger. In the measured cell, the relaxed fractional coordinates put every atom within 0.06 Å of its measured place."], "notes_on_the_results": {"notes": ["Relaxed Cd₄P₂I₃: space group Pbca, 72 atoms in the primitive cell, 29.42 Å³ per atom, 5.60 g/cm³", "Neighbours: Cd1 has 2 P at 2.50 and 2.51 Å (167° apart) and 4 I at 3.24 to 3.56 Å [1 more I at 3.93 Å]. Cd2 has 2 P at 2.52 and 2.54 Å (158° apart) and 3 I (1 at 3.09, 1 at 3.17 and 1 at 3.45 Å) [1 more I at 3.87 Å]. Cd3 has 2 P at 2.65 and 2.69 Å, 2 I at 2.87 and 2.88 Å and 1 Cd at 3.01 Å [CdP₂I₂ tetrahedron, angles 92 to 115°]. Cd4 has 2 P at 2.54 and 2.57 Å (146° apart), 3 I (1 at 2.98, 1 at 3.08 and 1 at 3.56 Å) and 1 Cd at 3.46 Å [1 more I at 4.02 Å]. P1 has 1 P at 2.19 Å and 3 Cd (1 at 2.51, 1 at 2.52 and 1 at 2.54 Å). P2 has 5 Cd at 2.50 to 2.69 Å. I1 has 4 Cd at 2.98 to 3.56 Å. I2 and I3 have 4 Cd at 2.87 to 3.56 Å.", "Formation energy: −0.459 eV per atom, from hcp Cd (space group P6_3/mmc), black P (space group Cmce; measured enthalpies usually start from red P or else from white P, which lies higher) and solid I₂ (space group Cmce).", "Magnetism: no moments survive from a start with parallel spins.", "Band gap (r²SCAN): 1.94 eV, direct, at Γ. The valence bands are as high at a point near k = (0.33, 0, 0.5), to within 0.01 eV. Spin–orbit coupling, which is left out, may narrow this gap. In our tests on 207 iodides, pooled over methods from PBE and r²SCAN to hybrids and G₀W₀, it took 0.2 eV off the gap in the median, and up to 0.5. Here k is in the reciprocal axes of the conventional cell."]}, "run_times": {"this_calculation": ["The learned potential PET-MAD, first guess at the structure, which DFT may not use (72 atoms): 16 s on 4 vCPUs (AMD EPYC).", "VASP, r²SCAN single point, 2 runs (72 atoms): 22 min (2 k-points, spin-polarised, light settings) and 48 min (3×3×3 k-mesh) on 16 vCPUs (AMD EPYC).", "The learned potential PET-OMat, finite-difference Hessian to precondition DFT's relaxation (72 atoms): 18 s on 4 vCPUs (AMD EPYC).", "VASP, r²SCAN relaxation (72 atoms, 2 k-points, 4 steps): 30 min on 16 vCPUs (AMD EPYC).", "VASP, r²SCAN single point with band energies (72 atoms, 4 k-points, bands at 43 k-points): 2.6 h on 16 vCPUs (Intel Xeon).", "Together these used 68 vCPU-hours."]}}